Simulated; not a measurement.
{"formula": "CrHCl4", "space_group": "C2/c", "property": "effective masses", "method": {"name": "r²SCAN+U+rVV10 without spin–orbit coupling or phonons, as the bare bands' conductivity masses, averaged over each edge's carriers at 300 K", "program": "The DFT code and BoltzTraP2 26.3.1"}, "notes": ["A carrier's mass is the harmonic mean over directions.", "The distance to the next band is the least at one k-point, among the states within 0.1 eV of the edge.", "The masses are averaged over magnetic domains.", "The moments are held in their order, which a real crystal may have lost at 300 K. Another order, even of nearly the same energy, can halve or double a heavy mass.", "Values are capped at 50 mₑ. A heavier mass is only rough, and the interpolation's noise can make it far too light.", "These masses can depend strongly on the U, and with the same U two codes differed by a quarter in one of our tests. Real carriers in such a crystal may hop as small polarons, which are left out.", "The remaining notes are on the crystal's structure and ground state.", "In our tests on five chlorides and bromides, the gap in r²SCAN with a U was up to 1.5 eV too narrow.", "r²SCAN+U+rVV10 can choose the wrong magnetic order, or give one to a crystal that really has none."], "caution": "Some of these results are doubtful; see the notes after them.", "values": {"electron_mass_mₑ": 43, "electron_masses_by_direction_mₑ": {"along b": 28, "at 13° from [10−1]": 42, "at 18° from [101]": "over 50"}, "electron_mass_within_layers_mₑ": "over 50", "electron_density_of_states_mass_mₑ": 21, "effective_density_of_conduction_states_at_300_K_per_cm3": 2.4e+21, "distance_to_the_next_conduction_band_of_its_spin_eV": 0.0, "hole_mass_mₑ": 7.7, "hole_masses_by_direction_mₑ": {"along c": 2.9, "normal to the bc plane": 34, "along b": "over 50"}, "hole_mass_within_layers_mₑ": 5.4, "hole_density_of_states_mass_mₑ": 12, "effective_density_of_valence_states_at_300_K_per_cm3": 1.1e+21, "distance_to_the_next_valence_band_of_its_spin_eV": 0.0}, "structure": {"cell": {"a": 5.575, "b": 16.614, "c": 6.023, "beta": 94.2}, "sites": [["Cr", "4e", 0, 0.0514, 0.25], ["H", "4e", 0, 0.6461, 0.25], ["Cl", "8f", 0.2322, 0.0492, 0.5901], ["Cl", "8f", 0.2502, 0.1525, 0.1174]], "relaxed_in": "r²SCAN+U+rVV10 (U = 1 eV on Cr)", "starting_structure": "a calculated one from the Alexandria database"}, "ground_state": {"method": "r²SCAN+U+rVV10", "program": "dft", "energy_above_hull_meV_per_atom": 60, "magnetic_order": "antiferromagnetic", "kind_of_order_is_decided_in_this_method": false}, "notes_on_the_results": {"notes": ["Electrons: 28.0 mₑ along b, 42.3 at 13° from [10−1] and 95 at 18° from [101], with a harmonic mean of 43.0. Within the layers the mass runs from 42.3 mₑ at 13° from [10−1] to 95 at 18° from [101], with a harmonic mean of 59, or 45.9 with the heavier counted as 50. Their density-of-states mass, with all bands and valleys, is 20.8 mₑ. At the edge's own wavevector, the next band of its spin lies 0.07 eV higher. Among the states within 0.1 eV of the edge, that vertical distance falls to zero.", "Holes: 2.93 mₑ along c, 33.5 normal to the bc plane and 57 along b, with a harmonic mean of 7.71. Within the layers the mass runs from 2.93 mₑ along c to 33.5 normal to the bc plane, with a harmonic mean of 5.38. Their density-of-states mass, with all bands and valleys, is 12.3 mₑ. At the edge's own wavevector, the next band of its spin lies 0.01 eV lower. Among the states within 0.1 eV of the edge, that vertical distance falls to zero.", "The magnetic cell is twice as large as the crystal's primitive cell. That folds the bands, so the next band can be the same one, brought from another wavevector.", "The remaining notes are on the crystal's structure and ground state.", "The magnetic order is undecided, since the lowest states are too close to rank with confidence.", "The gap depends on the order: in r²SCAN+U+rVV10 and on the same k-points, another state, with a net moment of 3.0 μB per formula unit, has a gap that is 0.21 eV narrower."], "on_the_method": {"known_error": "We have no test on magnets or on bands as narrow as its electrons' and holes', whose masses depend strongly on the functional and the U, and whose real carriers often hop as small polarons."}}, "run_times": {"this_property": ["r²SCAN+U+rVV10 single point with band energies, 6 runs (24 atoms, 72 k-points, spin-polarised): from 35 s (bands at 2 k-points) to 2.8 min (bands at 320 k-points) on 16 vCPUs (Intel Xeon), summing to 9.8 min.", "BoltzTraP2, band interpolation and Boltzmann transport (24 atoms, 22 bands, 439 irreducible k-points): 10 s on 4 vCPUs (AMD EPYC).", "Together these used 2.6 vCPU-hours."]}}